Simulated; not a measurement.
{"formula": "KF2", "space_group": "C2", "property": "orbital make-up of the electronic states", "method": {"name": "r²SCAN, with Löwdin's projections of the states", "program": "our DFT code", "known_error": "In our tests on 61 crystals, our DFT code and VASP agreed within 0.05 eV on a centre and 1 point on a share nine times in ten, but another choice of orbitals often changes a share by 10 to 60% of itself, and typically moves a centre by 0.1 eV, or by 0.3 for an early metal's d and 0.7 for a metal's p."}, "notes": ["Our DFT code projects the states on free atoms' orbitals, made orthogonal by Löwdin's method, and our own script averages over energy, so counts and shares are approximate.", "A shell's centre is the mean energy of the middle 80% of its filled states, over all its element's atoms, and its marks are the means around their 10% and 90% points. Its count includes its share of the bonds, so a formally empty shell has one too.", "What a shell has below the lowest energy that is counted, as in the 2s bands of N, O and F, is left out, so its count can be short.", "Energies are from the valence-band top, and states are counted down to −12 eV, or −17 for K 3p. A shell may have gaps between its marks, so its centre is a mean and needn't be a level. Weight in a distant band can pull a mark far out, and the centre too.", "The shares of the highest filled and the lowest empty state are means over any states that are degenerate with them. Those within 0.3 eV can differ, since a flatter band nearby can outweigh that state.", "The rest of the states lies in shells that aren't named, such as most elements' outer s, or in no orbital, as between the atoms. Most metals' empty p shells aren't projected on, so their neighbours' counts and shares take in part of that weight.", "The remaining notes are on the crystal's structure and ground state.", "Where the moments lie on non-metals, the gap in r²SCAN can be far narrower than a hybrid functional's.", "r²SCAN can choose the wrong magnetic order, or give one to a crystal that really has none."], "caution": "The crystal's structure or ground state is in some doubt; see the notes after the results.", "structure": {"cell": {"a": 15.002, "b": 4.302, "c": 7.091, "beta": 106.04}, "sites": [["K", "2a", 0, 0, 0], ["K", "2b", 0, 0.3213, 0.5], ["K", "4c", 0.2145, 0.6869, 0.7285], ["F", "4c", 0.0701, 0.5049, 0.8622], ["F", "4c", 0.0817, 0.84, 0.3809], ["F", "4c", 0.1629, 0.1759, 0.9192], ["F", "4c", 0.1694, 1.1747, 0.488]], "relaxed_in": "r²SCAN", "starting_structure": "a calculated one from the Alexandria database"}, "values": {"filled_shells": {"K 3p": {"electrons_per_atom": 6.0, "centre_eV": -9.21, "lower_mark_eV": -9.3, "upper_mark_eV": -9.1}, "F 2p": {"electrons_per_atom": 5.4, "centre_eV": -1.02, "lower_mark_eV": -2.7, "upper_mark_eV": -0.2}}, "shares_within_0.3_eV_of_the_valence_band_top_percent": {"F 2p": 99, "the rest": 1}, "shares_within_0.3_eV_of_the_conduction_band_bottom_percent": {"F 2p": 97, "the rest": 3}, "shares_of_the_highest_filled_state_percent": {"F 2p": 99, "the rest": 1}, "shares_of_the_lowest_empty_state_percent": {"F 2p": 96, "the rest": 4}}, "ground_state": {"method": "r²SCAN", "program": "our DFT code", "energy_above_hull_meV_per_atom": 35, "magnetic_order": "ferrimagnetic"}, "notes_on_the_results": {"notes": ["The highest energy at which K 3p holds most of the states is −8.98 eV, and the next band begins 5.20 eV above that.", "The remaining notes are on the crystal's structure and ground state.", "The crystal's relaxation moved far from the starting structure.", "The crystal lies 35 meV per atom above another structure of this formula, one from our own calculations in space group I4/mmm.", "Its opposed F moments are equal, as in an antiferromagnet, and it counts as ferrimagnetic only because no symmetry relates their sites."]}, "run_times": {"this_property": ["Our DFT code, r²SCAN single point with density of states (12 atoms, 144 k-points, 1,568-point k-mesh for the density of states, spin-polarised): 3.6 min on 16 vCPUs (Intel Xeon)."]}}